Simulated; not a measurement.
{"step": "Al(C2H5)3* + CuCl* → Al(C2H5)3Cl* + Cu*", "face": "η₂-CuAl(001)", "about": "Part of a network of reactions for the thermal atomic layer deposition of CuAl on itself. The slab was cut from the crystal at rev-vdW-DF2's lattice (a = 12.064, b = 4.085, c = 6.914 Å), and is 11.3 Å thick, with its lowest 70% of atoms held and Al and Cu outermost. That cell is monoclinic, with β = 124.9°. In rev-vdW-DF2 it had the lowest surface energy of 43 endings of 6 low-index faces that aren't polar, each in its smallest cell, at chemical potentials midway between those of the film's equilibria with its two neighbouring solids. In rev-vdW-DF2's tests of this slab with Cl, CO and an adatom, a finer k-mesh than the energies' moved an energy of adsorption by up to 0.02 eV (1.6%), a wider cell (where the site was the same) by 0.01 eV (1.1%), and more held layers by 0.05 eV (3.6%), where the percentages are of those energies' mean size. The film is taken to be this form of the crystal, though it may grow in another, or be amorphous.", "method": "Plane-wave PAW DFT in our DFT code. rev-vdW-DF2 made the structures and vibrations, from starts that learned potentials proposed, and r²SCAN+rVV10, optB88-vdW and RPBE are single points on those structures. optB88-vdW is close kin to rev-vdW-DF2, so their agreement shows little, and RPBE has no dispersion, so it binds large fragments too weakly. A star marks what is adsorbed. Each fragment is alone in its cell on a clean face, where a film that grows is crowded and rough. Energies are electronic, with no zero-point energy unless they say so. The slab is Al60Cu55, with its lowest 80 atoms held, in a cell of 1.23 nm² by 30 Å, with a dipole correction. Its k-mesh is 2×2 shifted for structures and 3×3 shifted for energies, which are extrapolated from a Gaussian smearing of 0.2 eV. Each energy had a search for lower electronic states. rev-vdW-DF2's also tested for a magnet, and the other methods have spin only where it found one. Wavenumbers are with the slab held still, so by the reduced mass the stretch of a bond to one of its atoms is too low, by up to about half where that atom is much the lighter. Reactants and products are each at their lowest found, and apart, from runs that aren't among those timed here. For a metal complex that any cycle doses, a whole silane, H2, O2, O3 and N2O, that is only among the forms in which it lands from the gas. Atoms count as bonded within 1.22 times the sum of their covalent radii plus 0.1 Å, and hollows of different stacking aren't told apart.", "search": "The learned potential PET-MAD began 36 scans and 80 guesses with the bonds half made, and refined the lowest, which it also tried at 24 other places. Another learned potential climbed from 32 copies of the lowest tops. DFT tried 2 of the lowest paths, and a lower one may exist. Moves between sites and conformers are taken to be faster than the step. One calculator jumped between all these structures, which is the likely cause of any warning on its trajectory's energy.", "known_errors": ["Against 15 barriers of small molecules on Ru, Rh, Ir and NiAl, derived from measurements (three are those of functionals that match molecular beams, one of them RPBE), the mean absolute error was 0.41 eV (46% of the mean size) in rev-vdW-DF2, 0.50 (55%) in r²SCAN+rVV10, 0.35 (39%) in optB88-vdW and 0.16 (18%) in RPBE. On average rev-vdW-DF2 put the 7 from the gas 0.56 eV (77%) too low, the 5 splittings on the surface 0.29 eV (31%) too low and the 3 recombinations 0.28 eV (22%) too high. In rev-vdW-DF2, 29 differences between them of over 0.2 eV (0.87 on average) were 58% off, and 86% had the right sign. So rev-vdW-DF2 missed our pass mark (0.2 eV and 25%, with differences under 50% off and 85% right in sign). RPBE met it. Trends between faces are barely tested. No measured case had a halogen, a precursor or a large ligand, or was on Mo or a silicide.", "In all 26 whole reactions that were checked against tabulated enthalpies (of metal halides, carbonyls and RuO₄), all four methods put the way from the gaseous precursor to the film too far uphill, by a mean 1.6 to 1.9 eV a molecule (47% to 57% of the mean size). Their spread doesn't show this error, and how it's shared among the steps is unknown.", "A random 162 steps were searched again on PET-MAD alone, about three times as hard and from another seed. In rev-vdW-DF2 its top was over 0.1 eV lower (about 14% of a typical barrier) in 24, and that much higher in 11. Only 10 of the lower ones were converged saddles that lead to the products, and those were at most 0.5 eV lower.", "As a test of the program alone, VASP made r²SCAN+rVV10 single points on the same structures for 1099 steps of smaller fragments without spin. Its barriers differed from our DFT code's by a mean 0.004 eV (0.6% of their mean size), and by at most 0.03."], "outcome": "On the lowest proposed path DFT couldn't converge this step's saddle, so the barrier is only an estimate, which may be too high or too low. The top is no stationary point: DFT relaxed it with its reacting coordinates held where PET-MAD's path was highest, and with springs on any other bond within the adsorbate that was about to part. ", "reaction_energy_eV": {"rev-vdW-DF2": 0.39, "r²SCAN+rVV10": 0.64, "optB88-vdW": 0.26, "RPBE": 0.28, "range": "0.38 eV, 97% of their mean size (0.38 eV without RPBE)", "signs": "agree"}, "in_rev-vdW-DF2": {"apart": {"Al(C2H5)3*": "Al to 2 Al and 1 Cu; C to 1 Al (×2)", "CuCl*": "Cu to 3 Al and 2 Cu; Cl to 1 Al", "Al(C2H5)3Cl*": "C to 1 Al; Cl to 1 Al", "Cu*": "Cu to 3 Al and 2 Cu"}, "at_the_top": {"bonds_to_the_slab_Å": {"Al1–Cu(s)": [2.71], "Al1–Al(s)": [2.74, 2.94], "C2–Al(s)": [2.09], "Cu23–Cu(s)": [2.44, 2.54], "Cu23–Al(s)": [2.46, 2.46, 2.53], "Cl24–Al(s)": [2.37, 2.67]}, "own_bonds_Å": {"Al1–C2": 2.42, "C2–C5": 1.53, "Al1–C9": 2.0, "C9–C12": 1.53, "Al1–C16": 2.02, "C16–C19": 1.53}, "bader_charge_e": -1.91, "bader_charges_e": {"Al1": 1.9, "C5": 0.02, "C9": -0.62, "C12": 0.04, "C16": -0.63, "C19": 0.03, "Cu23": -0.72, "Cl24": -0.85}, "work_function_eV": {"clean": 4.09, "with_it": 4.2}, "d_band_centre_of_the_bonded_atoms_when_clean_eV": -3.54, "largest_move_of_a_slab_atom_Å": 0.43, "wavenumbers_cm-1": "25i 51 53 63 76 90 92 107 117 127 130 131 141 146 156 180 188 206 221 232 243 255 264 307 397 492 511 541 586 602 876 898 900 936 946 952 986 991 1013 1146 1154 1159 1173 1217 1222 1341 1353 1354 1381 1385 1392 1419 1427 1434 1441 1442 1452 2873 2885 2892 2896 2904 2909 2919 2927 2930 2950 2956 2962 2964 2970 2980", "structure_Å": "Al1 0.00 0.00 2.42; C2 0.76 2.29 2.26; H3 0.35 3.31 2.12; H4 0.20 1.99 3.16; C5 2.25 2.35 2.60; H6 2.80 1.43 2.31; H7 2.74 3.20 2.08; H8 2.43 2.51 3.67; C9 1.25 -0.67 3.82; H10 1.37 0.18 4.53; H11 0.61 -1.40 4.35; C12 2.61 -1.31 3.55; H13 2.51 -2.22 2.93; H14 3.13 -1.61 4.48; H15 3.29 -0.63 3.00; C16 -1.85 0.34 3.18; H17 -2.64 0.07 2.46; H18 -1.92 -0.42 3.98; C19 -2.17 1.72 3.76; H20 -3.18 1.75 4.21; H21 -1.46 2.02 4.55; H22 -2.15 2.51 2.99; Cu23 1.15 -5.03 1.11; Cl24 -1.48 -2.58 2.02; Al(s) -1.37 -1.18 0.11; Cu(s) 1.04 -0.68 0.02; Al(s) 0.31 1.71 0.30; Cu(s) 0.95 -5.11 -1.32; Al(s) 2.12 -3.02 0.05; Cu(s) -0.10 -6.95 0.02; Al(s) -1.16 -4.53 0.22; Al(s) 2.44 -6.86 0.09"}}, "run_times": ["a search for a fragment's poses with the learned potential PET-MAD (137 atoms): 5,011 s on 16 vCPUs (Intel Xeon).", "a search for a step's saddles with the learned potential PET-MAD (139 atoms): 6,625 s on 16 vCPUs (AMD EPYC).", "rev-vdW-DF2 search for a saddle and its ends in our DFT code, with the learned potential PET-MAD choosing the steps (139 atoms): 1,522 s on 16 vCPUs (AMD EPYC).", "rev-vdW-DF2 relaxation of a slab in our DFT code (115 atoms): 109 s on 16 vCPUs (Intel Xeon).", "rev-vdW-DF2 single point on a slab in our DFT code, with a search for lower electronic states, 3 runs (115 to 139 atoms): 36 to 521 s each on 16 vCPUs (AMD EPYC, Intel Xeon).", "r²SCAN+rVV10 single point on a slab in our DFT code, with a search for lower electronic states, 2 runs (115 to 139 atoms): 228 to 409 s each on 16 vCPUs (AMD EPYC, Intel Xeon).", "optB88-vdW single point on a slab in our DFT code, with a search for lower electronic states, 2 runs (115 to 139 atoms): 116 to 135 s each on 16 vCPUs (AMD EPYC, Intel Xeon).", "RPBE single point on a slab in our DFT code, with a search for lower electronic states, 2 runs (115 to 139 atoms): 83 to 85 s each on 16 vCPUs (AMD EPYC, Intel Xeon).", "searches for saddles and their ends with a learned potential, and not DFT (139 atoms): 30 s on one shared H100.", "rev-vdW-DF2 force constants of an adsorbate by finite differences in our DFT code, 4 runs (139 atoms): 895 to 1,250 s each on 16 vCPUs (AMD EPYC, Intel Xeon)."]}